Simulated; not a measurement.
{"formula": "PdAg6Au5", "space_group": "C2/m", "property": "orbital make-up of the electronic states", "method": {"name": "r²SCAN, with Löwdin's projections of the states", "program": "our DFT code", "known_error": "In our tests on 61 crystals, our DFT code and VASP agreed within 0.05 eV on a centre and 1 point on a share nine times in ten, but another choice of orbitals often changes a share by 10 to 60% of itself, and typically moves a centre by 0.1 eV, or by 0.3 for an early metal's d and 0.7 for a metal's p."}, "notes": ["Our DFT code projects the states on free atoms' orbitals, made orthogonal by Löwdin's method, and our own script averages over energy, so counts and shares are approximate.", "A shell's centre is the mean energy of the middle 80% of its filled states, over all its element's atoms, and its marks are the means around their 10% and 90% points. Its count includes its share of the bonds, so a formally empty shell has one too.", "Energies are from the Fermi level, and states are counted down to −12 eV. A shell may have gaps between its marks, so its centre is a mean and needn't be a level. Weight in a distant band can pull a mark far out, and the centre too.", "Densities of states are of both spins, and are converged to about 5%, except beside narrow peaks and in dips. Those at the Fermi level are averaged over about 0.1 eV, so beside a steep edge they take in its tail.", "These states are calculated without spin–orbit coupling, which would split Au 5d."], "caution": "Some of these results are doubtful; see the notes after them.", "values": {"filled_shells": {"Pd 4d": {"electrons_per_atom": 9.5, "centre_eV": -2.25, "lower_mark_eV": -4.8, "upper_mark_eV": -1.2}, "Ag 4d": {"electrons_per_atom": 9.9, "centre_eV": -4.69, "lower_mark_eV": -6.2, "upper_mark_eV": -3.0}, "Au 5d": {"electrons_per_atom": 9.8, "centre_eV": -4.31, "lower_mark_eV": -6.2, "upper_mark_eV": -2.5}}, "states_at_the_fermi_level_per_eV_per_atom": 0.26, "mean_states_per_eV_per_atom_in_ranges_from_the_fermi_level": {"−1.5 to 0 eV": 0.33, "−0.3 to 0 eV": 0.29, "0 to 0.3 eV": 0.25, "0 to 1.5 eV": 0.26}, "shares_at_the_fermi_level_percent": {"Au 5d": 14, "Pd 4d": 9, "Ag 4d": 7, "the rest": 70}, "states_at_the_fermi_level_per_eV_per_atom_of_its_element": {"Pd 4d": 0.3, "Ag 4d": 0.036, "Au 5d": 0.089}}, "structure": {"cell": {"a": 9.651, "b": 8.729, "c": 4.967, "beta": 100.8}, "sites": [["Pd", "2a", 0, 0, 0], ["Ag", "4i", 0.2489, 0, 0.7523], ["Ag", "8j", 0.2487, 0.1657, 0.2493], ["Au", "2d", 0, 0.5, 0.5], ["Au", "4g", 0, 0.3306, 0], ["Au", "4h", 0, 0.1644, 0.5]], "relaxed_in": "r²SCAN", "starting_structure": "a calculated one from the Alexandria database"}, "ground_state": {"method": "r²SCAN", "program": "our DFT code", "energy_above_hull_meV_per_atom": 17, "magnetic_order": "none"}, "notes_on_the_results": {"notes": ["Within 1.5 eV of the Fermi level the density of states, per eV and atom and averaged over about 0.1 eV, is highest (0.58) at the lower end of that range. Within 1.5 eV of the Fermi level it is lowest (0.25) at +0.20 eV.", "The rest of the states lies in shells that aren't named, such as most elements' outer s, or in no orbital, as between the atoms. At the Fermi level it is so large that the named shells are a poor description. Most metals' empty p shells aren't projected on, so their neighbours' counts and shares take in part of that weight.", "The remaining notes are on the crystal's structure and ground state.", "The crystal lies 17 meV per atom above another structure of this formula, one from Alexandria in space group Immm."]}, "run_times": {"this_property": ["Our DFT code, r²SCAN single point with density of states (12 atoms, 252 k-points, 1,400-point k-mesh for the density of states): 59 s on 16 vCPUs (Intel Xeon)."]}}